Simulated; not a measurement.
{"formula": "FeNiP", "space_group": "I-4m2", "property": "magnetic ordering temperature, exchange couplings and magnons", "method": {"name": "r²SCAN linear response, with a classical Monte Carlo", "program": "The DFT code and UppASD 6.0.2"}, "notes": ["The spins are turned slightly, with all the electrons free to relax, and the energy is mapped on E = −Σ J e·e over pairs of unit vectors, so a positive J favours parallel spins.", "The Curie–Weiss temperature is much rougher than an ordering temperature, and can have the wrong sign where couplings compete.", "A coupling's neighbours are the number of such pairs that an atom of its first site has, on average.", "The remaining notes are on the crystal's structure and ground state.", "r²SCAN puts the magnetic metals Cr, Fe and Co too low in energy beside many of their compounds, so one that has been made can seem unstable, most of all where that element is among its competing phases.", "r²SCAN can give a metal moments that are too large, or that the real one lacks, and can choose the wrong order."], "caution": "Some of these results are doubtful; see the notes after them.", "structure": {"cell": {"a": 3.658, "c": 5.421}, "sites": [["Fe", "2a", 0, 0, 0], ["Ni", "2b", 0, 0, 0.5], ["P", "2c", 0, 0.5, 0.25]], "relaxed_in": "r²SCAN", "starting_structure": "a calculated one from the Open Quantum Materials Database"}, "values": {"neel_temperature_K": 479, "mean_field_temperature_K": 611, "curie_weiss_temperature_K": -474, "model_keeps_the_order": true, "magnon_bandwidth_meV": 224, "fastest_magnon_speed_km_per_s": 93, "slowest_magnon_speed_km_per_s": 49, "mean_spins_with_what_they_induce_μB": {"Fe": 1.97}, "chief_couplings": [{"pair": "Fe–Fe", "distance_Å": 3.66, "neighbours": 4, "spins": "parallel", "J_meV": -6.3}, {"pair": "Fe–Fe", "distance_Å": 3.75, "neighbours": 8, "spins": "opposed", "J_meV": -19.4}, {"pair": "Fe–Fe", "distance_Å": 5.17, "neighbours": 4, "spins": "parallel", "J_meV": 3.0}, {"pair": "Fe–Fe", "distance_Å": 5.42, "neighbours": 2, "spins": "parallel", "J_meV": 7.2}, {"pair": "Fe–Fe", "distance_Å": 6.39, "neighbours": 16, "spins": "opposed", "J_meV": 1.6}, {"pair": "Fe–Fe", "distance_Å": 9.11, "neighbours": 8, "spins": "parallel", "J_meV": 2.0}]}, "ground_state": {"method": "r²SCAN", "program": "dft", "energy_above_hull_meV_per_atom": 50, "magnetic_order": "antiferromagnetic", "kind_of_order_is_decided_in_this_method": null}, "notes_on_the_results": {"notes": ["In this calculation it is a metal.", "All of one atom's couplings add up to: Fe +158 meV. In such a sum each counts as positive where it favours this order. The model fades them out between 12 and 24 Å, and each sum is of the faded ones, though the chief couplings are given whole. In the model, parallel spins lie 140 meV per spin above this order, with the structure held.", "In the model this order is stable against every small turn, so no spiral, canting or other order lies lower.", "Couplings that oppose this order cancel 36% of those that favour it. The Monte Carlo's figure is sensitive to errors in that share.", "The magnons are from linear spin-wave theory without anisotropy. The higher magnons would be broadened by the electrons' spin flips.", "The response is on a k-mesh of 1,372 points, with a smearing of 0.1 eV.", "A metal's distant couplings converge slowly. In our test on 142 metals of up to 16 atoms, by the force theorem, a k-mesh 1.5 times as fine, with the couplings faded out by 36 Å, changed the mean-field temperature by a median 1%. It changed those stiffnesses and magnon speeds that we would give as values by a median 3%, and one in ten by over 14%, and it reversed the order's stability against small turns in 9 of the metals.", "The remaining notes are on the crystal's structure and ground state.", "Whether the kind of order is decided isn't given, since it didn't pass our checks.", "The crystal's relaxation began in space group F-43m with 3 atoms in the primitive cell, and didn't keep that symmetry.", "The crystal lies 50 meV per atom above another structure of this formula, one built by analogy with a form of FeCoP, in space group Pnma.", "Another structure of this formula, one from the Materials Project in space group P-62m, lies 39 meV per atom below the crystal."]}, "run_times": {"this_property": ["r²SCAN single point (6 atoms, 192 k-points, spin-polarised, light settings): 6 s on 4 vCPUs (AMD EPYC).", "r²SCAN single point with exchange couplings (6 atoms, 1,372 k-points, spin-polarised): 9.6 min on 8 vCPUs (Intel Xeon).", "UppASD, classical Heisenberg Monte Carlo temperature scan with the model's ground state and spin waves (2 spins and 1,560 couplings per cell, supercells of some thousands of spins): 4.9 min on 4 vCPUs (AMD EPYC).", "Together these used 96 vCPU-minutes."]}}